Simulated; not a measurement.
{"material": "amorphous Hf₀.₈Al₀.₂O₁.₉ on Si", "family": "amorphous insulators on silicon, germanium and other cubic channels", "design": {"channel": "Si", "host": "Hf", "guest": "Al", "share": 0.2, "nitrogen": 0}, "what": "one periodic stack of amorphous Hf₀.₈Al₀.₂O₁.₉ and Si(001), with two interfaces", "formula": "Al8Hf32O92Si88", "method": "A stack is periodic, with two abrupt interfaces on Si(001), and has no native oxide, interlayer, hydrogen or fixed charge. The insulator has just enough extra anions to take the electrons of the faces' cut bonds. The insulator was melted and quenched between the faces by the learned potential PET-MAD, with every mass set to 25 u, under restraints that keep the channel whole, its back bonds free of anions, the anions apart and the film unpolarised. Then r²SCAN relaxed it for up to about eight steps at one k-point, with the channel's inner planes held, and lined up the two sides by the potentials at their atoms. The insulator's edges are medians over 6 cells of the glass alone, which PET-MAD quenched and r²SCAN relaxed. They are from PBE0 with 1/ε∞ of exact exchange, in one snapshot of PET-MAD's zero-point and 300 K vibrations. The channel's edges are HSE06's at r²SCAN's lattice, with the valence edge raised as spin–orbit coupling raises r²SCAN's. The code is our DFT code, but for the channel's lattice and spin–orbit shift and the glass's ε∞, which are VASP's.", "check_against_measurements": {"summary": "This method failed its check, against internal photoemission from one group on 12 channels and photoemission from seven groups on silicon. Between channels, a change in the insulator's conduction edge over the channel's valence edge was 0.68 eV off (root mean square), where 0.5 was allowed and predicting no change gives 0.70. A change of insulator was 0.69 eV off for electrons, against 0.64, and 0.87 for holes, against 0.92. Without silica, both were about twice as far off as predicting no change. Against internal photoemission, the conduction edges of insulators other than silica lay 0.5 eV too low on silicon, on average, and 0.5 eV too high on germanium. Barriers for holes were 0.7 eV too high on average, and Al₂O₃'s and HfO₂'s on silicon 0.9 to 2.3 eV too high. Nine of the alloy channels weren't compared, SiGe among them. The channel's gap, which the barrier for electrons subtracts, is unchecked, as are the density, the permittivity and the bonds.", "properties": {}}, "caveats": ["The potential feels no long-range field, and it sets where the ions near the interface end up, and so the interface's dipole. Melting eight pairs again in r²SCAN moved their mean barriers by up to 0.7 eV, and the standard errors leave that out.", "A stack has a gap if r²SCAN gives it over 0.3 eV at its one k-point. The others are averaged in, and the mean is unsound if they are the majority.", "By our own rule, a cell is partly crystallised if its cations' strongest Bragg peak is over half a perfect crystal's. Glassy ones have 0.15 to 0.4 of it, and some lie between.", "The hybrid's gaps of these glasses can miss those of real films by about 2 eV either way. Silica's is 9.9 eV against a measured 8.9 (Afanas'ev and Stesmans, 2000)."], "against_photoemission": "This very pair wasn't compared. In the check's HfO₂ on Si, the insulator's conduction edge over the channel's valence edge is 0.65 eV below the median of 3 series of measurements (whose values span 0.1 eV), and the barrier for holes is 1.12 eV above the median of 6 series of measurements (whose values span 0.6 eV). In the check's Hf₀.₉Si₀.₁O₂ on Si, the insulator's conduction edge over the channel's valence edge is 0.25 eV below one group's measured value, and the barrier for holes is 0.63 eV above one group's measured value. This design may miss by another amount.", "this_stack": {"electron_barrier_ev": 1.949, "hole_barrier_ev": 3.324, "r2scan_gap_at_one_k_point_ev": 1.267}, "mean_of_all_stacks": {"electron_barrier_ev": 1.448, "hole_barrier_ev": 3.825, "percent_with_a_gap": 100.0}, "partly_crystallised": false, "strongest_bragg_peak_of_the_cations": 0.238, "mean_atom_of_the_channel_faces": {"bonds_to_insulator_anions": 2.0, "bonds_to_insulator_cations": 0.0, "bonds_along_the_face": 0.0, "share_with_under_four_bonds": 0.0}, "largest_force_left_ev_angstrom": 0.077, "quench_ps": 13.8, "structure_from_learned_potential": {"lattice_angstrom": [[10.88, 0.0, 0.0], [0.0, 10.88, 0.0], [0.0, 0.0, 30.217]], "sites_fractional": [["Si", 0.9773, 0.9803, 0.4455], ["Si", 0.2865, 0.2643, 0.4453], ["Si", 0.0261, 0.5182, 0.4532], ["Si", 0.2319, 0.7288, 0.4512], ["Si", 0.5139, 0.0121, 0.4479], ["Si", 0.7333, 0.2231, 0.4537], ["Si", 0.4796, 0.482, 0.4549], ["Si", 0.7732, 0.768, 0.4542], ["Si", 0.129, 0.3732, 0.4075], ["Si", 0.3864, 0.1255, 0.4001], ["Si", 0.1291, 0.874, 0.4056], ["Si", 0.3748, 0.6206, 0.4069], ["Si", 0.628, 0.376, 0.4107], ["Si", 0.8698, 0.1247, 0.4037], ["Si", 0.6263, 0.8674, 0.4072], ["Si", 0.8775, 0.6215, 0.4088], ["Si", 0.0005, 0.2519, 0.3614], ["Si", 0.2512, 0.9998, 0.36], ["Si", 0.9991, 0.7489, 0.3611], ["Si", 0.2494, 0.4991, 0.3605], ["Si", 0.5105, 0.2562, 0.3594], ["Si", 0.7459, 0.9965, 0.3599], ["Si", 0.498, 0.7475, 0.3616], ["Si", 0.7514, 0.4991, 0.363], ["Si", 0.125, 0.125, 0.315], ["Si", 0.375, 0.375, 0.315], ["Si", 0.125, 0.625, 0.315], ["Si", 0.375, 0.875, 0.315], ["Si", 0.625, 0.125, 0.315], ["Si", 0.875, 0.375, 0.315], ["Si", 0.625, 0.625, 0.315], ["Si", 0.875, 0.875, 0.315], ["Si", 0.0, 0.0, 0.27], ["Si", 0.25, 0.25, 0.27], ["Si", 0.0, 0.5, 0.27], ["Si", 0.25, 0.75, 0.27], ["Si", 0.5, 0.0, 0.27], ["Si", 0.75, 0.25, 0.27], ["Si", 0.5, 0.5, 0.27], ["Si", 0.75, 0.75, 0.27], ["Si", 0.125, 0.375, 0.225], ["Si", 0.375, 0.125, 0.225], ["Si", 0.125, 0.875, 0.225], ["Si", 0.375, 0.625, 0.225], ["Si", 0.625, 0.375, 0.225], ["Si", 0.875, 0.125, 0.225], ["Si", 0.625, 0.875, 0.225], ["Si", 0.875, 0.625, 0.225], ["Si", 0.0, 0.25, 0.18], ["Si", 0.25, 0.0, 0.18], ["Si", 0.0, 0.75, 0.18], ["Si", 0.25, 0.5, 0.18], ["Si", 0.5, 0.25, 0.18], ["Si", 0.75, 0.0, 0.18], ["Si", 0.5, 0.75, 0.18], ["Si", 0.75, 0.5, 0.18], ["Si", 0.125, 0.125, 0.135], ["Si", 0.375, 0.375, 0.135], ["Si", 0.125, 0.625, 0.135], ["Si", 0.375, 0.875, 0.135], ["Si", 0.625, 0.125, 0.135], ["Si", 0.875, 0.375, 0.135], ["Si", 0.625, 0.625, 0.135], ["Si", 0.875, 0.875, 0.135], ["Si", 0.0001, 0.0013, 0.088], ["Si", 0.2508, 0.2476, 0.0895], ["Si", 0.9996, 0.5002, 0.0899], ["Si", 0.2505, 0.7497, 0.0864], ["Si", 0.4985, 0.9992, 0.0872], ["Si", 0.7499, 0.2491, 0.0876], ["Si", 0.4973, 0.503, 0.0881], ["Si", 0.744, 0.7527, 0.0922], ["Si", 0.1254, 0.3748, 0.0451], ["Si", 0.3693, 0.1219, 0.0413], ["Si", 0.1239, 0.8755, 0.0411], ["Si", 0.374, 0.6248, 0.0384], ["Si", 0.6226, 0.3758, 0.0432], ["Si", 0.8727, 0.1233, 0.0404], ["Si", 0.622, 0.8656, 0.043], ["Si", 0.8681, 0.6287, 0.0493], ["Si", 0.0221, 0.2357, 0.9983], ["Si", 0.222, 0.0192, 0.9922], ["Si", 0.9729, 0.7629, 0.0024], ["Si", 0.2656, 0.4726, 0.9963], ["Si", 0.4758, 0.2714, 0.9991], ["Si", 0.7685, 0.9666, 0.9989], ["Si", 0.5239, 0.7235, 0.9915], ["Si", 0.734, 0.5232, 0.0016], ["Al", 0.0005, 0.2618, 0.8903], ["O", 0.0141, 0.035, 0.4947], ["Hf", 0.72, 0.2613, 0.8297], ["O", 0.4832, 0.7714, 0.9435], ["Hf", 0.6935, 0.6228, 0.794], ["O", 0.3927, 0.0999, 0.8844], ["O", 0.8463, 0.3126, 0.8827], ["O", 0.528, 0.5444, 0.4991], ["O", 0.4001, 0.5893, 0.8859], ["O", 0.036, 0.8779, 0.62], ["O", 0.0858, 0.6195, 0.7673], ["Hf", 0.5558, 0.145, 0.7467], ["O", 0.3212, 0.8902, 0.6203], ["Hf", 0.5449, 0.3038, 0.6299], ["O", 0.2098, 0.9967, 0.6838], ["O", 0.1272, 0.6265, 0.4642], ["O", 0.0853, 0.2897, 0.7002], ["O", 0.8833, 0.9153, 0.7105], ["Hf", 0.3695, 0.8466, 0.5507], ["O", 0.8114, 0.4825, 0.9559], ["O", 0.0196, 0.6681, 0.9643], ["Hf", 0.0223, 0.6811, 0.63], ["O", 0.6465, 0.7281, 0.7316], ["O", 0.3652, 0.6186, 0.6681], ["Hf", 0.7067, 0.9487, 0.8318], ["O", 0.6179, 0.3646, 0.8693], ["Al", 0.238, 0.0308, 0.8869], ["O", 0.6297, 0.6164, 0.9808], ["O", 0.7379, 0.269, 0.7603], ["O", 0.4645, 0.8383, 0.6864], ["O", 0.6048, 0.5354, 0.6752], ["O", 0.6074, 0.4922, 0.7595], ["O", 0.6846, 0.0405, 0.7777], ["O", 0.4104, 0.6345, 0.7565], ["O", 0.8749, 0.8661, 0.9834], ["O", 0.2682, 0.0927, 0.8144], ["O", 0.9528, 0.3526, 0.5828], ["O", 0.2281, 0.9843, 0.5537], ["O", 0.3801, 0.3699, 0.4645], ["Al", 0.5739, 0.5614, 0.5553], ["O", 0.6582, 0.6767, 0.5941], ["O", 0.861, 0.6866, 0.6721], ["O", 0.0798, 0.191, 0.5457], ["O", 0.3851, 0.7914, 0.8259], ["Hf", 0.4812, 0.8054, 0.7586], ["O", 0.6008, 0.1948, 0.5792], ["O", 0.6861, 0.112, 0.8674], ["O", 0.534, 0.2137, 0.9553], ["O", 0.0719, 0.4081, 0.8764], ["Hf", 0.5031, 0.7372, 0.8766], ["O", 0.54, 0.3121, 0.7039], ["O", 0.0405, 0.4933, 0.6531], ["O", 0.7985, 0.245, 0.5021], ["Hf", 0.2796, 0.7805, 0.6756], ["O", 0.0013, 0.3069, 0.9501], ["O", 0.7379, 0.3362, 0.6476], ["O", 0.5211, 0.2169, 0.8063], ["O", 0.9748, 0.4621, 0.4987], ["Hf", 0.9994, 0.5069, 0.9355], ["O", 0.373, 0.3871, 0.6481], ["O", 0.3451, 0.1781, 0.7303], ["O", 0.4723, 0.9649, 0.4981], ["O", 0.0664, 0.8661, 0.7806], ["Hf", 0.5662, 0.0737, 0.9145], ["Hf", 0.8061, 0.0219, 0.6671], ["Al", 0.16, 0.0816, 0.5151], ["Al", 0.3806, 0.1978, 0.836], ["O", 0.5801, 0.91, 0.8814], ["O", 0.2557, 0.9798, 0.9425], ["O", 0.6195, 0.1188, 0.4689], ["Hf", 0.208, 0.765, 0.811], ["O", 0.2672, 0.4265, 0.7205], ["O", 0.6142, 0.7922, 0.8093], ["Hf", 0.0902, 0.4785, 0.7199], ["O", 0.1609, 0.6113, 0.846], ["O", 0.2553, 0.1671, 0.4837], ["O", 0.1009, 0.7218, 0.6925], ["O", 0.7413, 0.5144, 0.5432], ["O", 0.4518, 0.9918, 0.7559], ["O", 0.9268, 0.6312, 0.5729], ["O", 0.8802, 0.1719, 0.6967], ["O", 0.2164, 0.433, 0.573], ["Hf", 0.9269, 0.3098, 0.6529], ["Hf", 0.4424, 0.5033, 0.7146], ["O", 0.1555, 0.2059, 0.6248], ["O", 0.8778, 0.8745, 0.4554], ["Hf", 0.2703, 0.2598, 0.6791], ["Al", 0.1205, 0.3124, 0.5805], ["Hf", 0.6083, 0.0588, 0.5387], ["O", 0.2864, 0.7893, 0.4958], ["O", 0.6326, 0.084, 0.6834], ["Hf", 0.9643, 0.771, 0.7368], ["O", 0.1965, 0.4947, 0.9471], ["O", 0.9053, 0.1734, 0.8169], ["Hf", 0.9493, 0.2349, 0.7554], ["O", 0.4208, 0.1507, 0.6423], ["O", 0.9148, 0.579, 0.8837], ["Hf", 0.8952, 0.1494, 0.5474], ["O", 0.1197, 0.1286, 0.9858], ["O", 0.0318, 0.3914, 0.7803], ["O", 0.1685, 0.9045, 0.855], ["O", 0.3201, 0.3384, 0.8507], ["Hf", 0.7069, 0.4011, 0.7129], ["O", 0.2013, 0.6796, 0.6145], ["O", 0.8926, 0.4128, 0.7121], ["O", 0.7788, 0.0121, 0.5417], ["Hf", 0.3327, 0.5395, 0.6048], ["Hf", 0.2626, 0.4805, 0.8806], ["Hf", 0.6815, 0.7086, 0.665], ["O", 0.6845, 0.8905, 0.6432], ["Hf", 0.7428, 0.4773, 0.8886], ["Hf", 0.0274, 0.0196, 0.8247], ["O", 0.651, 0.6258, 0.863], ["Hf", 0.1629, 0.0038, 0.62], ["O", 0.5181, 0.9426, 0.5789], ["O", 0.8679, 0.6697, 0.7827], ["O", 0.0896, 0.1254, 0.88], ["Hf", 0.5073, 0.9795, 0.6457], ["O", 0.4229, 0.6714, 0.5666], ["O", 0.6935, 0.0134, 0.9566], ["Al", 0.7765, 0.6746, 0.555], ["O", 0.799, 0.4683, 0.82], ["O", 0.281, 0.8323, 0.7466], ["O", 0.8814, 0.9222, 0.8398], ["O", 0.5061, 0.4471, 0.5878], ["Al", 0.8974, 0.4761, 0.5483], ["O", 0.8906, 0.129, 0.6146], ["O", 0.7405, 0.7463, 0.5057], ["O", 0.0735, 0.0985, 0.763], ["Hf", 0.99, 0.5328, 0.8212], ["O", 0.3724, 0.3734, 0.9826], ["Hf", 0.2559, 0.0287, 0.7521]]}, "structure_after_r2scan": {"lattice_angstrom": [[10.88, 0.0, 0.0], [0.0, 10.88, 0.0], [0.0, 0.0, 30.217]], "sites_fractional": [["Si", 0.9781, 0.9848, 0.4461], ["Si", 0.2849, 0.2725, 0.4465], ["Si", 0.0299, 0.5202, 0.4513], ["Si", 0.235, 0.7267, 0.4505], ["Si", 0.5189, 0.0152, 0.4486], ["Si", 0.738, 0.2236, 0.455], ["Si", 0.4827, 0.4839, 0.4534], ["Si", 0.778, 0.7724, 0.4529], ["Si", 0.1313, 0.3764, 0.4062], ["Si", 0.3842, 0.1273, 0.403], ["Si", 0.1313, 0.8764, 0.4071], ["Si", 0.3768, 0.6212, 0.4059], ["Si", 0.6314, 0.3759, 0.4113], ["Si", 0.8717, 0.1268, 0.4039], ["Si", 0.6286, 0.8702, 0.4073], ["Si", 0.8798, 0.6244, 0.4084], ["Si", 0.0021, 0.2532, 0.3609], ["Si", 0.2525, 0.0011, 0.3605], ["Si", 0.0011, 0.7517, 0.3612], ["Si", 0.2516, 0.5007, 0.3594], ["Si", 0.5101, 0.2551, 0.3604], ["Si", 0.7474, 0.9983, 0.3597], ["Si", 0.4997, 0.7493, 0.3612], ["Si", 0.7527, 0.5002, 0.3627], ["Si", 0.125, 0.125, 0.315], ["Si", 0.375, 0.375, 0.315], ["Si", 0.125, 0.625, 0.315], ["Si", 0.375, 0.875, 0.315], ["Si", 0.625, 0.125, 0.315], ["Si", 0.875, 0.375, 0.315], ["Si", 0.625, 0.625, 0.315], ["Si", 0.875, 0.875, 0.315], ["Si", 0.0, 0.0, 0.27], ["Si", 0.25, 0.25, 0.27], ["Si", 0.0, 0.5, 0.27], ["Si", 0.25, 0.75, 0.27], ["Si", 0.5, 0.0, 0.27], ["Si", 0.75, 0.25, 0.27], ["Si", 0.5, 0.5, 0.27], ["Si", 0.75, 0.75, 0.27], ["Si", 0.125, 0.375, 0.225], ["Si", 0.375, 0.125, 0.225], ["Si", 0.125, 0.875, 0.225], ["Si", 0.375, 0.625, 0.225], ["Si", 0.625, 0.375, 0.225], ["Si", 0.875, 0.125, 0.225], ["Si", 0.625, 0.875, 0.225], ["Si", 0.875, 0.625, 0.225], ["Si", 0.0, 0.25, 0.18], ["Si", 0.25, 0.0, 0.18], ["Si", 0.0, 0.75, 0.18], ["Si", 0.25, 0.5, 0.18], ["Si", 0.5, 0.25, 0.18], ["Si", 0.75, 0.0, 0.18], ["Si", 0.5, 0.75, 0.18], ["Si", 0.75, 0.5, 0.18], ["Si", 0.125, 0.125, 0.135], ["Si", 0.375, 0.375, 0.135], ["Si", 0.125, 0.625, 0.135], ["Si", 0.375, 0.875, 0.135], ["Si", 0.625, 0.125, 0.135], ["Si", 0.875, 0.375, 0.135], ["Si", 0.625, 0.625, 0.135], ["Si", 0.875, 0.875, 0.135], ["Si", 0.998, 0.0033, 0.0889], ["Si", 0.2484, 0.2493, 0.0899], ["Si", 0.9977, 0.5013, 0.0903], ["Si", 0.25, 0.7504, 0.0876], ["Si", 0.4983, 0.0006, 0.0885], ["Si", 0.7494, 0.2504, 0.0874], ["Si", 0.4981, 0.5032, 0.0878], ["Si", 0.7429, 0.753, 0.093], ["Si", 0.1202, 0.3755, 0.0448], ["Si", 0.3698, 0.1235, 0.0432], ["Si", 0.1213, 0.8758, 0.0437], ["Si", 0.3732, 0.6281, 0.039], ["Si", 0.6238, 0.3771, 0.0418], ["Si", 0.8722, 0.1245, 0.0403], ["Si", 0.6223, 0.8694, 0.0449], ["Si", 0.8645, 0.6278, 0.05], ["Si", 0.019, 0.2354, 0.9968], ["Si", 0.2207, 0.021, 0.9979], ["Si", 0.9721, 0.7619, 0.0053], ["Si", 0.2661, 0.4726, 0.9992], ["Si", 0.4749, 0.27, 0.9999], ["Si", 0.7697, 0.9654, 0.0005], ["Si", 0.5225, 0.7333, 0.9943], ["Si", 0.7303, 0.5296, 0.0002], ["Al", 0.9953, 0.2655, 0.883], ["O", 0.0133, 0.0502, 0.4949], ["Hf", 0.7057, 0.2707, 0.8323], ["O", 0.485, 0.7948, 0.9473], ["Hf", 0.7014, 0.6574, 0.7878], ["O", 0.384, 0.0875, 0.8847], ["O", 0.841, 0.3419, 0.8776], ["O", 0.5328, 0.5467, 0.4973], ["O", 0.416, 0.5869, 0.8959], ["O", 0.0552, 0.8733, 0.6158], ["O", 0.0811, 0.647, 0.7745], ["Hf", 0.5329, 0.1565, 0.7486], ["O", 0.324, 0.9019, 0.617], ["Hf", 0.5573, 0.3167, 0.6326], ["O", 0.1993, 0.9849, 0.6818], ["O", 0.1293, 0.6272, 0.4658], ["O", 0.0883, 0.3134, 0.7055], ["O", 0.9016, 0.9406, 0.7049], ["Hf", 0.3794, 0.8488, 0.5481], ["O", 0.8061, 0.4952, 0.9536], ["O", 0.025, 0.6625, 0.9699], ["Hf", 0.0271, 0.6773, 0.6264], ["O", 0.6228, 0.7365, 0.7211], ["O", 0.394, 0.6452, 0.6666], ["Hf", 0.7096, 0.9688, 0.8304], ["O", 0.6225, 0.4089, 0.8583], ["Al", 0.2311, 0.0251, 0.8959], ["O", 0.6261, 0.6263, 0.9814], ["O", 0.7732, 0.3115, 0.7713], ["O", 0.4485, 0.8784, 0.6871], ["O", 0.6232, 0.5347, 0.6723], ["O", 0.626, 0.5135, 0.7571], ["O", 0.6837, 0.0919, 0.7835], ["O", 0.4191, 0.6433, 0.7608], ["O", 0.8751, 0.8643, 0.9845], ["O", 0.2505, 0.0996, 0.8117], ["O", 0.9625, 0.3471, 0.5793], ["O", 0.2366, 0.9767, 0.5487], ["O", 0.3813, 0.3755, 0.4653], ["Al", 0.5794, 0.5635, 0.5528], ["O", 0.6666, 0.6822, 0.5907], ["O", 0.8676, 0.7035, 0.6624], ["O", 0.0944, 0.1578, 0.5603], ["O", 0.3913, 0.7946, 0.8296], ["Hf", 0.4786, 0.8185, 0.7543], ["O", 0.6073, 0.184, 0.5871], ["O", 0.6773, 0.1247, 0.8722], ["O", 0.5247, 0.2084, 0.9551], ["O", 0.0775, 0.4135, 0.8781], ["Hf", 0.499, 0.7441, 0.8813], ["O", 0.5469, 0.3237, 0.709], ["O", 0.0449, 0.4956, 0.6498], ["O", 0.8008, 0.242, 0.5048], ["Hf", 0.2794, 0.7931, 0.6718], ["O", 0.9901, 0.3028, 0.9483], ["O", 0.7478, 0.3404, 0.6484], ["O", 0.5031, 0.2288, 0.8085], ["O", 0.9788, 0.4558, 0.4958], ["Hf", 0.0005, 0.5041, 0.9391], ["O", 0.3914, 0.409, 0.6526], ["O", 0.333, 0.1858, 0.7292], ["O", 0.4788, 0.9673, 0.499], ["O", 0.0893, 0.893, 0.78], ["Hf", 0.5604, 0.0628, 0.9172], ["Hf", 0.8016, 0.0468, 0.6693], ["Al", 0.1631, 0.0816, 0.5149], ["Al", 0.3653, 0.1925, 0.8385], ["O", 0.5919, 0.9099, 0.8794], ["O", 0.2592, 0.972, 0.9495], ["O", 0.6245, 0.1199, 0.4704], ["Hf", 0.2162, 0.7736, 0.8131], ["O", 0.2697, 0.4579, 0.7189], ["O", 0.6269, 0.8301, 0.7973], ["Hf", 0.0919, 0.5078, 0.7211], ["O", 0.1843, 0.6169, 0.8496], ["O", 0.2391, 0.1951, 0.489], ["O", 0.1052, 0.7072, 0.6925], ["O", 0.7468, 0.5124, 0.5423], ["O", 0.4399, 0.0038, 0.7618], ["O", 0.9365, 0.6262, 0.569], ["O", 0.8743, 0.1987, 0.7016], ["O", 0.2311, 0.4266, 0.5769], ["Hf", 0.9417, 0.3206, 0.6546], ["Hf", 0.4616, 0.5274, 0.7138], ["O", 0.1494, 0.2264, 0.6332], ["O", 0.8821, 0.8788, 0.4598], ["Hf", 0.2724, 0.2884, 0.6813], ["Al", 0.1291, 0.3091, 0.5824], ["Hf", 0.6161, 0.0614, 0.5407], ["O", 0.2991, 0.7829, 0.4942], ["O", 0.6247, 0.0977, 0.688], ["Hf", 0.9848, 0.8036, 0.7342], ["O", 0.1983, 0.4949, 0.9499], ["O", 0.9502, 0.2049, 0.8264], ["Hf", 0.9615, 0.2601, 0.7592], ["O", 0.418, 0.1702, 0.6436], ["O", 0.9332, 0.5938, 0.8886], ["Hf", 0.9024, 0.1477, 0.5498], ["O", 0.1222, 0.1314, 0.9869], ["O", 0.0492, 0.4138, 0.7816], ["O", 0.1711, 0.9057, 0.8594], ["O", 0.3189, 0.3338, 0.8589], ["Hf", 0.7214, 0.4073, 0.7148], ["O", 0.2129, 0.6792, 0.6159], ["O", 0.9024, 0.4414, 0.7118], ["O", 0.7855, 0.0126, 0.5465], ["Hf", 0.3452, 0.5453, 0.6054], ["Hf", 0.2746, 0.4838, 0.886], ["Hf", 0.6895, 0.7163, 0.6585], ["O", 0.6849, 0.9072, 0.6455], ["Hf", 0.7522, 0.513, 0.8827], ["Hf", 0.0469, 0.0382, 0.8256], ["O", 0.6524, 0.6608, 0.8591], ["Hf", 0.1646, 0.0109, 0.6154], ["O", 0.5259, 0.9432, 0.5786], ["O", 0.8497, 0.7268, 0.7627], ["O", 0.0975, 0.1271, 0.886], ["Hf", 0.5083, 0.0005, 0.6438], ["O", 0.433, 0.6721, 0.5659], ["O", 0.6924, 0.0121, 0.9584], ["Al", 0.7858, 0.672, 0.5519], ["O", 0.8266, 0.5413, 0.8186], ["O", 0.2822, 0.8321, 0.7461], ["O", 0.8865, 0.9514, 0.8349], ["O", 0.5172, 0.4484, 0.587], ["Al", 0.9022, 0.4702, 0.5453], ["O", 0.8952, 0.1352, 0.6181], ["O", 0.7411, 0.743, 0.5037], ["O", 0.0673, 0.1107, 0.7603], ["Hf", 0.0141, 0.5403, 0.8279], ["O", 0.3722, 0.3737, 0.9847], ["Hf", 0.2435, 0.0286, 0.749]]}, "definitions": "The barrier for holes is the channel's valence edge less the insulator's, and that for electrons is the insulator's conduction edge less the channel's. By our own rule, the glass's valence edge passes over one filled level for every 20 anions, which in oxides usually puts it 0.2 to 0.7 eV under the highest, and with nitrogen can put it further. Its conduction edge passes over up to as many empty levels that are spread over fewer than ten atoms.", "run_times": ["r²SCAN and HSE06 on the channel's crystal in our DFT code (8 atoms): 26 s on 16 vCPUs (Intel Xeon).", "melt, quench and vibrations of the glass with PET-MAD, 6 runs (116 atoms): 1,861 to 2,797 s each on 4 vCPUs (AMD EPYC).", "r²SCAN relaxation of the glass in our DFT code, 6 runs (116 atoms): 190 to 754 s each on 16 vCPUs (AMD EPYC, Intel Xeon).", "levels of the glass in our DFT code, once with HSE06 and twice with dielectric-dependent PBE0, 6 runs (116 atoms): 586 to 992 s each on 16 vCPUs (AMD EPYC, Intel Xeon).", "melt and quench of the insulator on the channel with PET-MAD, 10 runs (220 atoms): 647 to 1,498 s each on 16 vCPUs (AMD EPYC, Intel Xeon).", "r²SCAN relaxation of the stack in our DFT code, 10 runs (220 atoms): 122 to 274 s each on 16 vCPUs (AMD EPYC, Intel Xeon)."]}